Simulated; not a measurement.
{"property": "hyperfine couplings of a paramagnetic defect, as ESR and ENDOR would see them", "host": "rutile TiO₂", "formula": "TiO2", "defect": "F on a site of O next to Mg on a site of Ti", "symbol": "F_O–Mg_Ti", "charge": 0, "spin_S": "1/2", "method": "Every coupling is calculated by DFT, and not measured, in the plane-wave PAW program VASP 6.6.1 (a patched build), with the tensors as in Szász, Hornos, Marsman and Gali (Phys. Rev. B 88, 075202). Each is under its method's name: the screened hybrid HSE06; DD-PBE0, an unscreened hybrid with a share of 1/ε∞ = 0.143 of exact exchange (with ε∞ from r²SCAN in our DFT code); the meta-GGA r²SCAN; or the GGA PBEsol. With less exact exchange a trapped carrier tends to spread further. The cell has 144 sites, on r²SCAN's lattice from our DFT code, with the Γ point alone, a cutoff of 405 eV and the PAW files F, Mg_pv, O and Ti_sv. The starting structure and the spin came from an earlier search over sites, shapes and spins, in r²SCAN and HSE06 in our DFT code. HSE06 relaxed it at that spin, aiming at forces under 0.05 eV/Å. Each method was then made self-consistent at that one structure and spin, from HSE06's orbitals. The contact term includes VASP's perturbative term for the core's polarisation at F, O and Ti, which VASP finds with a GGA's potential in every method. It leaves out the frozen core's polarisation at Mg. The calculation is scalar-relativistic, with no spin–orbit coupling, and so has no g shift and no orbital term. It has no vibrations either. Nuclear spins, moments and abundances are from EasySpin's table, after Stone (IAEA INDC(NDS)-0658 and 0650).", "lab_check": "For nuclei other than transition-metal guests' own, the method passed its check against 73 measured couplings of 45 centres: HSE06's median error in a coupling's size was 7%, with 65 within 30%. DD-PBE0's was 7%, r²SCAN's 10% and PBEsol's 19%. HSE06's median error in 16 measured quadrupole couplings' sizes was 8%, and 58 of 71 centres had the point group of their source's model. Signs weren't checked, and many of the measured values were read from abstracts or from others' tables. Another 8 measured centres have no finished calculation.", "known_error": "In tests in HSE06 on a few centres, the largest coupling of the atom with the most spin changed by up to 7% in a cell twice as large (5 centres, in SiC, AlN, Si₃N₄ and HfO₂), by up to 3% with a higher cutoff and finer grids (9 centres), and by under 1% when relaxed further (10). In the first two of those tests, weaker couplings changed by up to 11% and 6%. All of those were at the Γ point. For five more centres in smaller cells of InGaZnO₄, In₂O₃ and ZnO, three of them at a mean-value point, the higher cutoff and finer grids changed none by over 4%. In narrower gaps the spin reaches further, and the errors are larger: for Se⁺ in Si, in PBEsol, 512 sites on a mesh changed the nearest Si's coupling by about 20%, and a weaker one by over a factor of two. Each PAW file was tested on a few small radicals or free ions, against all-electron X2C in PySCF in the same functional, with the coupling's operator by our own code. Each isotope below has VASP's error in a for the worst test with s-like spin, and for the worst with pure p or d spin, whose a comes from polarisation alone, where there was such a test. Those errors are percentages of the all-electron HSE06 value, and a positive one lies on the side away from zero. With p or d spin, much of r²SCAN's and PBEsol's difference from HSE06 in a is this error in the core's treatment, so b and the atoms' spins compare the functionals more fairly. The field gradients weren't tested in that way. Quadrupole couplings of B, Zn, Ga, Ge and In may be somewhat off. Searching 61 defects again, with three times the random moves, found a lower state at 7 of their 183 stable charges (4%).", "definitions": "Couplings are for H = S·A·I, with the state's whole spin S, and include the sign of the isotope's magnetic moment. The isotropic part a is the contact term. The axial part b is half of the dipolar principal value of largest size, so an axial tensor has a + 2b along its axis and a − b across it. At g = 2, 28.0 MHz splits a line by 1 mT. Vzz is the electric field gradient's principal value of largest size, and η is |Vxx − Vyy|/|Vzz|. In the methods other than HSE06, b and Vzz are from the principal values whose axes lie nearest to HSE06's. An atom's spin is the net spin, in electrons, of all the space that is nearer to it than to any other atom, so a vacancy's is shared among its neighbours. The parts by angular momentum are those within its PAW sphere, which misses much of a diffuse orbital and can take in some of a neighbour's. Places are in Å from the defect's middle. They and the axes are in the Cartesian frame of the primitive cell below. A small v is a vacancy.", "notes": ["In the search this charge was never the lowest, at any Fermi level in the gap, so it would be seen only out of equilibrium, as after light or irradiation."], "structure_in_HSE06": {"in_words": "One F lies on a 3-fold site of O, with 1 Mg at 2.01 Å, 2 Ti at 2.09 to 2.11 Å and 3 O at 2.60 to 2.71 Å. One Mg lies on a 6-fold site of Ti, with 1 F at 2.01 Å and 5 O at 2.02 to 2.06 Å. Those two atoms are 2.01 Å apart.", "atoms_as_element_x_y_z_spin": ["F 0.45 -0.45 -0.78 0.00", "Mg -0.45 0.45 0.78 0.00", "O 0.46 -0.46 2.34 0.00", "O 0.97 1.92 0.75 0.01", "O -1.92 -0.97 0.75 0.01", "O -1.39 1.40 2.34 0.00", "O -1.39 1.39 -0.80 0.88", "Ti -0.47 0.49 -2.41 -0.02", "Ti 1.94 -1.94 -0.70 0.00", "O 0.94 -2.72 -2.20 0.00", "O 2.72 -0.93 -2.19 0.00", "O -1.85 -0.88 -2.16 0.04", "O 0.89 1.86 -2.16 0.04"]}, "spin_on_all_atoms_by_element": {"HSE06": {"F": 0.0, "Mg": 0.0, "O": 1.06, "Ti": -0.06}, "DD-PBE0": {"F": 0.0, "Mg": 0.0, "O": 1.07, "Ti": -0.06}, "r²SCAN": {"F": 0.0, "Mg": 0.0, "O": 1.08, "Ti": -0.07}, "PBEsol": {"F": 0.0, "Mg": 0.0, "O": 1.09, "Ti": -0.09}}, "isotopes": {"¹⁹F": {"I": "1/2", "γ/2π_MHz/T": 40.078, "natural_abundance_percent": 100.0, "tests_on_radicals": {"with s-like spin": {"all_electron_a_in_HSE06_MHz": 999, "VASP's_error_percent": {"HSE06": -1, "r²SCAN": 7, "PBEsol": 0}}, "with pure p spin": {"all_electron_a_in_HSE06_MHz": 153, "VASP's_error_percent": {"HSE06": 32, "r²SCAN": 205, "PBEsol": 59}}, "VASP's_error_in_b_in_HSE06_percent": 1}}, "²⁵Mg": {"I": "5/2", "γ/2π_MHz/T": -2.608, "Q_barn": 0.199, "natural_abundance_percent": 10.0, "tests_on_radicals": {"with s-like spin": {"all_electron_a_in_HSE06_MHz": -177, "VASP's_error_percent": {"HSE06": 0, "r²SCAN": -6, "PBEsol": 0}}, "VASP's_error_in_b_in_HSE06_percent": 1}}, "¹⁷O": {"I": "5/2", "γ/2π_MHz/T": -5.774, "Q_barn": -0.0256, "natural_abundance_percent": 0.038, "tests_on_radicals": {"with s-like spin": {"all_electron_a_in_HSE06_MHz": -275, "VASP's_error_percent": {"HSE06": 3, "r²SCAN": 15, "PBEsol": 6}}, "with pure p spin": {"all_electron_a_in_HSE06_MHz": -58.8, "VASP's_error_percent": {"HSE06": 5, "r²SCAN": 69, "PBEsol": 19}}, "VASP's_error_in_b_in_HSE06_percent": 2}}, "⁴⁷Ti": {"I": "5/2", "γ/2π_MHz/T": -2.404, "Q_barn": 0.302, "natural_abundance_percent": 7.44, "tests_on_radicals": {"with pure d spin": {"all_electron_a_in_HSE06_MHz": 54.8, "VASP's_error_percent": {"HSE06": 21, "r²SCAN": -7}}, "with s-like spin": {"all_electron_a_in_HSE06_MHz": -40.1, "VASP's_error_percent": {"HSE06": -18, "r²SCAN": 28, "PBEsol": -20}}, "VASP's_error_in_b_in_HSE06_percent": 6}}}, "about_the_shells": "No symmetry was imposed on the runs. The approximate point group has those of the crystal's operations that keep the nearby atoms within 0.07 Å (0.2 Å in a flexible network, if its bonds match), and the main spins and their couplings within 15%, in HSE06 or on a mesh if one was run. Spins and tensors are averaged over it, since the supercell and its k-point often have less symmetry than the defect. Where they split like nuclei by more than that, the group found is too low. A shell is the nuclei of one element that lie about as far from the defect's middle and whose principal values match within about 5% of the largest, by symmetry or by chance. Its values are their mean, and its place, neighbours and axis are those of one of them. Only the defect's own atoms, those with the most spin and the most strongly coupled are given, and none that lies nearly as close to the defect's image in the next cell. The values are for one frozen structure, whose spin can be gathered on fewer atoms than ESR finds. A real centre that hops or tunnels between like distortions shows their average, and one on another of the host's sites may differ.", "approximate_point_group": "C1", "shells": [{"nucleus": "¹⁹F", "count": 1, "role": "the defect's own", "place_Å": "0.45 -0.45 -0.78", "from_the_nearest_atom_with_the_most_spin_Å": 2.6, "neighbours": "1 Mg at 2.01 Å and 2 Ti at 2.09 to 2.11 Å", "spin_on_each_atom": {"HSE06": -0.001, "DD-PBE0": -0.001, "r²SCAN": -0.001, "PBEsol": 0.0}, "isotropic_a_MHz": {"HSE06": -9.66, "DD-PBE0": -8.89, "r²SCAN": -10.8, "PBEsol": -7.35}, "core's_part_of_a_in_HSE06_MHz": 0.33, "axial_b_MHz": {"HSE06": -1.75, "DD-PBE0": -1.82, "r²SCAN": -1.66, "PBEsol": -2.17}, "principal_values_in_HSE06_MHz": [-13.2, -9.63, -6.18]}, {"nucleus": "²⁵Mg", "count": 1, "role": "the defect's own", "place_Å": "-0.45 0.45 0.78", "from_the_nearest_atom_with_the_most_spin_Å": 2.06, "neighbours": "1 F at 2.01 Å and 5 O at 2.02 to 2.06 Å", "spin_on_each_atom": {"HSE06": -0.003, "DD-PBE0": -0.003, "r²SCAN": -0.003, "PBEsol": -0.002}, "spin_in_its_sphere_in_HSE06": {"s": -0.001, "p": -0.001}, "isotropic_a_MHz": {"HSE06": 2.53, "DD-PBE0": 2.4, "r²SCAN": 2.46, "PBEsol": 2.02}, "axial_b_MHz": {"HSE06": -0.28, "DD-PBE0": -0.27, "r²SCAN": -0.22, "PBEsol": -0.19}, "principal_values_in_HSE06_MHz": [2.84, 2.77, 1.98], "axis_of_b_in_HSE06": "0.44 -0.44 0.78", "quadrupole_coupling_eQVzz/h_MHz": {"HSE06": 4.26, "DD-PBE0": 4.26, "r²SCAN": 4.44, "PBEsol": 4.36}, "η_in_HSE06": 0.06}, {"nucleus": "¹⁷O", "count": 1, "role": "the one with the most spin in HSE06", "place_Å": "-1.39 1.39 -0.80", "neighbours": "1 Mg at 2.06 Å and 2 Ti at 2.06 to 2.11 Å", "spin_on_each_atom": {"HSE06": 0.883, "DD-PBE0": 0.821, "r²SCAN": 0.799, "PBEsol": 0.567}, "spin_in_its_sphere_in_HSE06": {"s": 0.013, "p": 0.702}, "isotropic_a_MHz": {"HSE06": -49.0, "DD-PBE0": -39.0, "r²SCAN": -95.2, "PBEsol": -20.8}, "core's_part_of_a_in_HSE06_MHz": 111, "axial_b_MHz": {"HSE06": -130, "DD-PBE0": -122, "r²SCAN": -119, "PBEsol": -81.7}, "principal_values_in_HSE06_MHz": [-309, 81.7, 80.3], "axis_of_b_in_HSE06": "0.71 0.71 0.01", "quadrupole_coupling_eQVzz/h_MHz": {"HSE06": -14.7, "DD-PBE0": -13.5, "r²SCAN": -13.0, "PBEsol": -8.05}, "η_in_HSE06": 0.19}, {"nucleus": "¹⁷O", "count": 2, "place_Å": "0.89 1.86 -2.16", "from_the_nearest_atom_with_the_most_spin_Å": 2.69, "neighbours": "3 Ti at 1.93 to 2.06 Å", "spin_on_each_atom": {"HSE06": 0.036, "DD-PBE0": 0.045, "r²SCAN": 0.046, "PBEsol": 0.05}, "spin_in_its_sphere_in_HSE06": {"s": 0.001, "p": 0.033}, "isotropic_a_MHz": {"HSE06": -8.58, "DD-PBE0": -7.63, "r²SCAN": -10.4, "PBEsol": -5.54}, "core's_part_of_a_in_HSE06_MHz": 5.32, "axial_b_MHz": {"HSE06": -6.41, "DD-PBE0": -7.67, "r²SCAN": -7.91, "PBEsol": -7.98}, "principal_values_in_HSE06_MHz": [-21.4, -2.37, -1.97], "axis_of_b_in_HSE06": "0.86 -0.13 -0.49", "quadrupole_coupling_eQVzz/h_MHz": {"HSE06": 1.88, "DD-PBE0": 1.61, "r²SCAN": 1.48, "PBEsol": 1.03}, "η_in_HSE06": 0.88}, {"nucleus": "¹⁷O", "count": 2, "place_Å": "-3.66 1.88 -2.19", "from_the_nearest_atom_with_the_most_spin_Å": 2.71, "neighbours": "3 Ti at 1.93 to 2.00 Å", "spin_on_each_atom": {"HSE06": 0.02, "DD-PBE0": 0.027, "r²SCAN": 0.029, "PBEsol": 0.038}, "spin_in_its_sphere_in_HSE06": {"s": 0.001, "p": 0.018}, "isotropic_a_MHz": {"HSE06": -3.62, "DD-PBE0": -3.33, "r²SCAN": -4.97, "PBEsol": -2.59}, "core's_part_of_a_in_HSE06_MHz": 3.06, "axial_b_MHz": {"HSE06": -3.82, "DD-PBE0": -4.91, "r²SCAN": -5.17, "PBEsol": -6.16}, "principal_values_in_HSE06_MHz": [-11.3, 0.26, 0.16], "axis_of_b_in_HSE06": "0.80 -0.42 0.43", "quadrupole_coupling_eQVzz/h_MHz": {"HSE06": 1.62, "DD-PBE0": 1.34, "r²SCAN": 1.23, "PBEsol": 0.86}, "η_in_HSE06": 0.77}, {"nucleus": "¹⁷O", "count": 2, "place_Å": "-1.87 3.64 0.75", "from_the_nearest_atom_with_the_most_spin_Å": 2.77, "neighbours": "3 Ti at 1.92 to 2.05 Å", "spin_on_each_atom": {"HSE06": 0.016, "DD-PBE0": 0.022, "r²SCAN": 0.024, "PBEsol": 0.031}, "spin_in_its_sphere_in_HSE06": {"p": 0.015}, "isotropic_a_MHz": {"HSE06": -3.07, "DD-PBE0": -2.88, "r²SCAN": -4.28, "PBEsol": -2.33}, "core's_part_of_a_in_HSE06_MHz": 2.53, "axial_b_MHz": {"HSE06": -3.19, "DD-PBE0": -4.04, "r²SCAN": -4.27, "PBEsol": -5.04}, "principal_values_in_HSE06_MHz": [-9.45, 0.16, 0.08], "axis_of_b_in_HSE06": "-0.44 0.79 0.44", "quadrupole_coupling_eQVzz/h_MHz": {"HSE06": 1.71, "DD-PBE0": 1.48, "r²SCAN": 1.37, "PBEsol": 1.08}, "η_in_HSE06": 0.73}, {"nucleus": "⁴⁷Ti", "count": 1, "place_Å": "-0.47 0.49 -2.41", "from_the_nearest_atom_with_the_most_spin_Å": 2.06, "neighbours": "5 O at 1.81 to 2.06 Å and 1 F at 2.09 Å", "spin_on_each_atom": {"HSE06": -0.022, "DD-PBE0": -0.023, "r²SCAN": -0.024, "PBEsol": -0.02}, "spin_in_its_sphere_in_HSE06": {"s": -0.001, "p": -0.003, "d": -0.021}, "isotropic_a_MHz": {"HSE06": 3.8, "DD-PBE0": 3.33, "r²SCAN": 5.2, "PBEsol": 2.34}, "core's_part_of_a_in_HSE06_MHz": -1.15, "axial_b_MHz": {"HSE06": -0.23, "DD-PBE0": -0.22, "r²SCAN": -0.26, "PBEsol": -0.14}, "principal_values_in_HSE06_MHz": [4.21, 3.85, 3.34], "axis_of_b_in_HSE06": "0.42 -0.43 0.80", "quadrupole_coupling_eQVzz/h_MHz": {"HSE06": 19.5, "DD-PBE0": 19.2, "r²SCAN": 20.0, "PBEsol": 20.0}, "η_in_HSE06": 0.32}, {"nucleus": "⁴⁷Ti", "count": 1, "place_Å": "-2.87 2.89 -0.71", "from_the_nearest_atom_with_the_most_spin_Å": 2.11, "neighbours": "6 O at 1.85 to 2.11 Å", "spin_on_each_atom": {"HSE06": -0.021, "DD-PBE0": -0.023, "r²SCAN": -0.025, "PBEsol": -0.022}, "spin_in_its_sphere_in_HSE06": {"s": -0.001, "p": -0.003, "d": -0.02}, "isotropic_a_MHz": {"HSE06": 3.08, "DD-PBE0": 2.68, "r²SCAN": 4.3, "PBEsol": 2.0}, "core's_part_of_a_in_HSE06_MHz": -1.09, "axial_b_MHz": {"HSE06": -0.18, "DD-PBE0": -0.19, "r²SCAN": -0.24, "PBEsol": -0.17}, "principal_values_in_HSE06_MHz": [3.39, 3.14, 2.73], "axis_of_b_in_HSE06": "-0.02 0.00 1.00", "quadrupole_coupling_eQVzz/h_MHz": {"HSE06": -15.3, "DD-PBE0": -13.5, "r²SCAN": -13.3, "PBEsol": -8.57}, "η_in_HSE06": 0.08}], "agreement_between_methods": {"about": "Each is against HSE06. The overlap is 1 − Σ|s − s′|/Σ(|s| + |s′|) over all atoms, and is 1 where their spins are the same. The counts and the mean are over the shells above that have a principal value of 5 MHz or more in HSE06, and the mean is of the changes' sizes, in the principal value whose axis lies nearest to that of HSE06's largest.", "DD-PBE0": {"overlap_of_the_atoms'_spins": 0.94, "shells_with_the_same_sign_of_a": "5 of 5", "same_strongest_shell": true, "mean_change_in_the_largest_principal_value_percent": 11}, "r²SCAN": {"overlap_of_the_atoms'_spins": 0.91, "shells_with_the_same_sign_of_a": "5 of 5", "same_strongest_shell": true, "mean_change_in_the_largest_principal_value_percent": 22}, "PBEsol": {"overlap_of_the_atoms'_spins": 0.69, "shells_with_the_same_sign_of_a": "5 of 5", "same_strongest_shell": true, "mean_change_in_the_largest_principal_value_percent": 23}}, "host_crystal": {"space_group": "P4_2/mnm", "primitive_cell_Å": ["0.0000 0.0000 2.9532", "4.5962 0.0000 0.0000", "0.0000 4.5962 0.0000"], "supercell_matrix": [[3, 0, 2], [-3, 2, 0], [-3, 0, 2]], "nearest_image_Å": 12.8}, "run_times": ["a rough start in PBEsol or PBEsol+U, an HSE06 relaxation, and the couplings in HSE06 and then in the three other methods, in VASP (144 atoms): 3,192 s on 16 vCPUs (Intel Xeon)."]}